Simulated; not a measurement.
{"formula": "Fr2MoF5", "space_group": "P4/mmm", "property": "refractive index and optical absorption", "method": {"name": "r²SCAN+U by independent particles, moved to HSE06's gap, without excitons, local fields, phonons or spin–orbit coupling", "program": "dft", "known_error": "We have no test on magnets, and in our tests on 54 other crystals with direct gaps over 1.2 eV, it missed the refractive index measured below the gap by 3% on average."}, "notes": ["In a magnet one shift for all transitions is crude, and those within an ion's own shell, which colour many such crystals, are missing.", "Spin–orbit coupling, which is left out, may change the gap and this spectrum.", "The onsets share the error of HSE06's gap. In our one test on a magnet of a 4d or 5d metal HSE06's gap was about 2 eV wider than the measured one, and in 44 magnetic insulators of 3d metals it missed by 0.7 eV on average.", "The remaining notes are on the crystal's structure and ground state.", "Nearly all the compounds of Fr from which the hull is built are copies of like elements' compounds, so a missing competing phase is likelier than usual.", "The gap in r²SCAN+U may be too narrow, but a U on Mo or W can also open a gap in a crystal that is really a metal.", "r²SCAN+U can choose the wrong magnetic order, or give one to a crystal that really has none."], "caution": "Some of these results are doubtful; see the notes after them.", "structure": {"cell": {"a": 6.821, "c": 4.194}, "sites": [["Fr", "2e", 0, 0.5, 0.5], ["Mo", "1a", 0, 0, 0], ["F", "1b", 0, 0, 0.5], ["F", "4j", 0.2126, 0.2126, 0]], "relaxed_in": "r²SCAN+U (U = 2.7 eV on Mo)", "starting_structure": "a guess, made by putting other elements into another crystal's structure, with its cell estimated from like compounds, by learned potentials and a fit to DFT's volumes"}, "values": {"refractive_index_at_long_wavelengths": 1.56, "electronic_permittivity": 2.43, "refractive_index_at_589_nm": 1.57, "birefringence_at_long_wavelengths": 0.006, "birefringence_at_589_nm": 0.005, "abbe_number": 55, "onset_of_direct_absorption_at_1_per_μm_eV": 4.87, "onset_above_band_gap_eV": 1.25, "onset_of_direct_absorption_at_10_per_μm_eV": 4.91, "direct_absorption_at_589_nm_per_μm": 0, "efficiency_of_an_ideal_solar_cell_0.5_μm_thick_by_direct_absorption_percent": 0.0}, "ground_state": {"method": "r²SCAN+U", "program": "dft", "energy_above_hull_meV_per_atom": 0, "magnetic_order": "antiferromagnetic"}, "notes_on_the_results": {"notes": ["Every transition is moved down by 0.21 eV, which makes the least direct gap 3.66 eV, as in HSE06. The band gap in HSE06 is 3.62 eV, and without phonons nothing is absorbed between the two.", "The transition across r²SCAN+U's least direct gap is forbidden or nearly so: its Kane energy 2|p|²/m is under 0.01 eV. No transition at that point up to 3.0 eV higher has a mean Kane energy of 1 eV.", "Direct absorption that is under 1 per μm, but can still matter in a thick piece, begins at the least direct gap of 3.66 eV.", "Some polarisation reaches 1 per μm at 4.86 eV, but from 5.04 to 6.77 eV none does, and only at 6.82 eV do they all. By axis, it is first reached at 6.78 eV across c and 4.86 eV along c. In between, the strongest absorption falls back to 0.16 per μm, at 5.66 eV.", "Up to 11 eV, the mean ε₂, smoothed by 0.1 eV, has peaks of 0.35 at 4.9 eV, 1.6 at 7.9 eV, 2.1 at 9.1 eV and 2.9 at 10.1 eV.", "A weaker band lies below the main absorption, and the onset at 1 per μm may be either's."]}, "run_times": {"this_property": ["HSE06 single point with band energies (16 atoms, 2×2×2 k-mesh, bands at 1 k-point, spin-polarised): 23 s on 32 vCPUs (Intel Xeon).", "PBEsol+U single point (16 atoms, 2×2×2 k-mesh, spin-polarised): 11 s on 4 vCPUs (Intel Xeon).", "HSE06 single point (16 atoms, 2×2×2 k-mesh, spin-polarised): 14 s on 16 vCPUs (Intel Xeon).", "r²SCAN+U single point with independent-particle optics, 2 runs (16 atoms, 96 k-points, spin-polarised): 30 s (1 k-point for the optics, 47 empty bands) and 13 min (82 empty bands, k·p interpolation between the k-points) on 4 vCPUs (AMD EPYC).", "Together these used 72 vCPU-minutes."]}}